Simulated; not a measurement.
{"formula": "MnCu4Sn", "space_group": "F-43m", "property": "shifts of the vibrations at Γ with pressure", "method": {"name": "harmonic modes at Γ, from force constants by displacements in r²SCAN, in cells with 2% less and more volume, with the shape and atoms relaxed, in the same magnetic order", "program": "The DFT code, with our own scripts for the modes and their slopes", "known_error": "In our only test on a metal, Sb, the slope was nearly twice the measured one, while in 14 insulators without moments, half of 62 measured slopes, all under 10 cm⁻¹ per GPa, were met within 0.4."}, "notes": ["A Grüneisen parameter is −d ln ν/d ln V, and a slope is that times the frequency over the bulk modulus, both at zero pressure and 0 K.", "In our tests, two codes' Grüneisen parameters differed by up to 0.15 for lines above 170 cm⁻¹, and mostly by up to 0.4 for those from 90 to 150, and none under 90 was compared. For a line near 90 cm⁻¹ that pressure softens fast, they were −5.9 and −4.4.", "In our tests on 20 non-magnetic metals in r²SCAN, 1.5 times the k-points along each axis changed the highest line's Grüneisen parameter by 3% or less in 18, and by 10 and 14% in the other two.", "The magnetic order lowers the symmetry, and so splits some lines. Their means are given.", "The k-points can move a metal's low modes far: in our tests a denser mesh raised one by half in one metal, and made a large imaginary one real in another.", "The values leave out spin–orbit coupling.", "The remaining notes are on the crystal's structure and ground state.", "r²SCAN can give a metal moments that are too large, or that the real one lacks, and can choose the wrong order."], "caution": "Some of these results are doubtful; see the notes after them.", "structure": {"cell": {"a": 6.924}, "sites": [["Mn", "4a", 0, 0, 0], ["Cu", "16e", 0.6256, 0.6256, 0.6256], ["Sn", "4c", 0.25, 0.25, 0.25]], "relaxed_in": "r²SCAN", "starting_structure": "a calculated one from the Materials Project"}, "values": {"highest_mode_slope_cm-1_per_GPa": 5.5, "highest_mode_gruneisen_parameter": 2.08, "least_gruneisen_parameter_of_modes_from_50_cm-1": 1.1, "modes": [{"frequency_cm-1": 70, "symmetry": "T1", "allowed_in": "neither Raman nor infrared", "gruneisen_parameter": 1.1, "slope_cm-1_per_GPa": 0.6, "kinetic_energy_and_motion": "Cu 100%"}, {"frequency_cm-1": 127, "symmetry": "T2", "allowed_in": "Raman and infrared", "gruneisen_parameter": 2.3, "slope_cm-1_per_GPa": 2.3, "kinetic_energy_and_motion": "Sn 48%, Cu 41%"}, {"frequency_cm-1": 140, "symmetry": "T2", "allowed_in": "Raman and infrared", "gruneisen_parameter": 2.5, "slope_cm-1_per_GPa": 2.8, "kinetic_energy_and_motion": "Mn 76%, Sn 24%"}, {"frequency_cm-1": 177, "symmetry": "E", "allowed_in": "Raman", "gruneisen_parameter": 2.16, "slope_cm-1_per_GPa": 3.0, "kinetic_energy_and_motion": "Cu 100%"}, {"frequency_cm-1": 240, "symmetry": "T2", "allowed_in": "Raman and infrared", "gruneisen_parameter": 2.11, "slope_cm-1_per_GPa": 4.0, "kinetic_energy_and_motion": "Cu 99%"}, {"frequency_cm-1": 331, "symmetry": "A1", "allowed_in": "Raman", "gruneisen_parameter": 2.08, "slope_cm-1_per_GPa": 5.5, "kinetic_energy_and_motion": "Cu 100%"}], "bulk_modulus_GPa": 126}, "ground_state": {"method": "r²SCAN", "program": "dft", "energy_above_hull_meV_per_atom": 5, "magnetic_order": "antiferromagnetic"}, "notes_on_the_results": {"notes": ["If it's really a metal, free electrons largely hide the infrared lines.", "A separate calculation of its harmonic spectrum, by frozen waves, found no imaginary mode at its own wavevectors."]}, "run_times": {"this_property": ["r²SCAN relaxation in a fixed cell, 5 runs (12 atoms, 500 k-points, spin-polarised): from 15 s (1 step) to 28 s (3 steps) on 16 vCPUs (AMD EPYC), summing to 1.9 min.", "r²SCAN finite-difference Γ-point phonons with their ground state, 3 runs (12 atoms, 500 k-points, spin-polarised): 20 min each on 16 vCPUs (AMD EPYC), summing to 59 min.", "Together these used 16 vCPU-hours."]}}